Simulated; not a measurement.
{"formula": "Ba3Gd4O9", "space_group": "R32", "property": "effective masses", "method": {"name": "r²SCAN without spin–orbit coupling or phonons, as the bare bands' conductivity masses, averaged over each edge's carriers at 300 K", "program": "The DFT code and BoltzTraP2 26.3.1", "known_error": "We have no test on magnets or on bands as narrow as its holes', whose masses depend strongly on the functional, and whose real carriers often hop as small polarons."}, "notes": ["A carrier's mass is the harmonic mean over directions.", "The distance to the next band is the least at one k-point, among the states within 0.1 eV of the edge.", "Spin–orbit coupling on its heavy atoms can change the masses markedly.", "The moments are held in their order, which a real crystal may have lost at 300 K. Another order, even of nearly the same energy, can halve or double a heavy mass.", "The remaining notes are on the crystal's structure and ground state.", "The gap in r²SCAN is typically 20 to 30% too narrow, by our tests.", "r²SCAN can choose the wrong magnetic order, or give one to a crystal that really has none."], "caution": "The crystal's structure or ground state is in some doubt; see the notes after the results.", "values": {"electron_mass_mₑ": 0.76, "electron_masses_by_direction_mₑ": {"in the ab plane": 0.89, "along c": 0.58}, "electron_density_of_states_mass_mₑ": 0.71, "effective_density_of_conduction_states_at_300_K_per_cm3": 1.5e+19, "conduction_bottom_at": "Γ", "distance_to_the_next_conduction_band_of_its_spin_eV": 0.93, "hole_mass_mₑ": 5.9, "hole_masses_by_direction_mₑ": {"in the ab plane": 8.0, "along c": 3.9}, "hole_density_of_states_mass_mₑ": 13, "effective_density_of_valence_states_at_300_K_per_cm3": 1.1e+21, "valence_top_at": "Γ", "distance_to_the_next_valence_band_of_its_spin_eV": 0.03}, "structure": {"cell": {"a": 6.166, "c": 25.814}, "sites": [["Ba", "3a", 0, 0, 0], ["Ba", "6c", 0, 0, 0.4163], ["Gd", "6c", 0, 0, 0.1557], ["Gd", "6c", 0, 0, 0.2818], ["O", "9d", 0.4266, 0, 0], ["O", "18f", 0.0134, 0.5805, 0.4438]], "relaxed_in": "r²SCAN", "starting_structure": "a calculated one, made by putting other elements into a structure from the Materials Project or the Crystallography Open Database and relaxing it with the learned potential PET-OMat"}, "ground_state": {"method": "r²SCAN", "program": "dft", "energy_above_hull_meV_per_atom": 33, "magnetic_order": "antiferromagnetic", "kind_of_order_is_decided_in_this_method": false}, "notes_on_the_results": {"notes": ["The remaining notes are on the crystal's structure and ground state.", "The magnetic order is undecided, since the lowest states are too close to rank with confidence.", "The gap depends on the order: in r²SCAN and on the same k-points, another state, with a net moment of 14.0 μB per formula unit, has a gap that is 0.19 eV narrower."]}, "run_times": {"this_property": ["r²SCAN single point with band energies, 5 runs (16 atoms, 196 k-points, spin-polarised): from 26 s (bands at 35 k-points) to 95 s (bands at 320 k-points) on 16 vCPUs, summing to 6.0 min.", "BoltzTraP2, band interpolation and Boltzmann transport (16 atoms, 14 bands, 540 irreducible k-points): 7 s on 4 vCPUs (Intel Xeon).", "Together these used 96 vCPU-minutes."]}}